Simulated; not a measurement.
{"material": "A free film of antipolar orthorhombic (Pbca) ZrO2 with (001) faces, 6 layers of cations thick, at its crystal's own lattice, bare, doped with 1 × (2 Y for Zr and 1 O vacancy) in the cell", "series": ["A free film of ZrO2, 6 layers of cations thick, with 4 in each, at its crystal's own lattice, doped with 1 × (2 Y for Zr and 1 O vacancy) in the cell. What changes is the phase and its face.", "A free film of a compound in the phase antipolar orthorhombic (Pbca) with (001) faces, 6 layers of cations thick, at its crystal's own lattice, bare, doped with 1 × (2 Y for the host's cation and 1 O vacancy) in the cell. What changes is the compound.", "A free film of antipolar orthorhombic (Pbca) ZrO2 with (001) faces, 6 layers of cations thick, at its crystal's own lattice, bare, doped with 1 × (a dopant's neutral group) in the cell. What changes is the dopant."], "method": "Plane-wave PAW DFT in VASP 6.6.1, with static nuclei and a 600 eV cutoff, on a neutral periodic film of Zr22Y2O47 with 14 Å of vacuum and a dipole correction. It was cut from the crystal's r²SCAN+rVV10 structure (indexed on a cell of 10.068, 5.263 and 5.085 Å at 90.0°, 90.0° and 90.0°), with a face of 5.263 × 10.068 Å at 90.0°. Energies are on a 2×1 k-mesh that is shifted off Γ. Levels are on a 2×2 one with Γ, which can miss a band's edge, and so are HSE06's energies, as differences from r²SCAN+rVV10's. One-shot HSE06 is HSE06's energy and levels on r²SCAN+rVV10's orbitals, without self-consistency. There is no vibrational energy, substrate or electrode. The cell has 24 cation sites, 4 in each layer, so the dopants aren't dilute. At each depth the learned potential PET-MAD, with an electrostatic term of ours, searched their sites and surroundings, from the undoped film's r²SCAN+rVV10 structure. Both faces are grooved, as each outer plane has only half of its cations, in ridges. The layers here are equal groups of cations in order of height, so the top one is the ridge and half of the plane under it, and the second has the rest of that plane and half of the next. The middle has that one's other half, so a dopant there can lie as near a face as one in the second layer. Depths count from halfway up the ridge. The dopants stay in the named layers of cations, or for an anion beside them, and anything that only balances their charge may lie about a layer further. The middle is only 2 layers under a face's, so it isn't the bulk. It is both central layers, which dopants may share, so the sign of the vacuum's step there can depend on which the search took. r²SCAN+rVV10 relaxed the lowest few, with every atom free and steps from PET-MAD, and the other functionals' values are single points on the lowest that keeps the phase, or failing that the lowest. For the solution energy the undoped film takes up 2 cations of bixbyite Y2O3 and gives off 2 cations of monoclinic ZrO2. By our own mark, a doped film keeps its phase if the bonds of the half of its cations that lie furthest from the dopants are, as vectors, within 0.16 Å of the undoped film's on average.", "known_errors": ["r²SCAN+rVV10's segregation energies, against 4 estimated from annealed surfaces (Y in ZrO2 and Al2O3, Ca in MgO and Mg in Al2O3): 143% off on average (our mark is 50%), and 3 are too large in size; 4 of 4 have the right sign. This missed our marks. Their trends across dopants, and the solution energies, are unchecked.", "The crystals' ionisation energies in HSE06, one-shot or self-consistent, against 9 from photoemission on oxides and GaN: 7% off on average (our mark is 10%), and 3 are too large in size; the changes between them are 71% off (mark 50%), and 24 of 27 go the right way. This missed our marks.", "A search with twice the effort, from another seed, found a lower form, by over 0.05 eV a cell, in 3 of 35 of the dopants' depths that keep their phase. The largest gain was 1.05 eV a cell, or 70% of their mean solution energy.", "In PBEsol, Quantum ESPRESSO's energies for each area differ from VASP's by 1.1% on average, in 82 of our bare films.", "On average over the 319 of our bare ZrO2 films that had both, one-shot HSE06 differs from self-consistent HSE06 by 0.2% in the energy for each area, +0.05 eV (+0.6%) in the ionisation energy and +0.12 eV (+2.4%) in the gap.", "A dopant's own empty level may be further off. One-shot gaps are wider than self-consistent ones by 10% in TiO2, 32% in CeO2, and within 5% of them in our other compounds that had both.", "A doped film often has several nearly tied forms, and which is lowest can change the vacuum's step by 1 eV, or as much as its whole size."], "doubts": ["Some of these results are doubtful; see the notes after them."], "thickness_at_the_crystal's_density_nm": 1.53, "segregation_energy_eV_per_Y": {"about": "The film's energy with the dopants there, over that with them in its middle.", "in the top layer": {"r²SCAN+rVV10": -0.485, "r²SCAN": -0.43, "PBEsol": -0.399, "LDA": -0.447, "one-shot HSE06": -0.399, "methods_agree_on_the_sign": "yes"}, "in the second layer": {"r²SCAN+rVV10": -0.305, "r²SCAN": -0.309, "PBEsol": -0.283, "LDA": -0.248, "one-shot HSE06": -0.337, "methods_agree_on_the_sign": "yes"}}, "about_the_edges": "Against the vacuum beside each face. The film's own edges are its last filled and first empty levels, wherever in the film they lie.", "the_undoped_film's_own_edges_eV": {"r²SCAN+rVV10": {"top": {"ionisation_energy": 7.11, "electron_affinity": 3.35}, "bottom": {"ionisation_energy": 7.11, "electron_affinity": 3.35}, "gap": 3.77}, "one-shot HSE06": {"top": {"ionisation_energy": 7.86, "electron_affinity": 2.93}, "bottom": {"ionisation_energy": 7.86, "electron_affinity": 2.93}, "gap": 4.94}}, "about_the_sites": "Coordinations are Hoppe's effective ones, with their weighted bond lengths, and charges are Bader's. A vacancy's place is the undoped film's O site that is left over when the others are paired with the doped film's anions. Those often move so that two or more sites share the vacancy, and another of them, a few Å away, could then as well have been given.", "with_the_dopants": {"in the top layer": {"search": "PET-MAD relaxed 821 starts, of which 0 left the phase, and r²SCAN+rVV10 relaxed 3. Of PET-MAD's starts, 3 came from the forms that like dopants or hosts take. The others ended +0.04 and +0.09 eV from this one.", "r²SCAN+rVV10_change_in_the_bonds_far_from_them_A": 0.01, "that_change_in_each_layer_from_the_top_A": [0.45, 0.12, 0.04, 0.02, 0.01, 0.01], "solution_energy_eV_per_Y": {"r²SCAN+rVV10": -0.174, "r²SCAN": -0.131, "PBEsol": -0.171, "LDA": -0.279, "one-shot HSE06": -0.165, "methods_agree_on_the_sign": "yes"}, "change_from_the_undoped_film_in_the_top's_vacuum_over_the_bottom's_eV": {"r²SCAN+rVV10": -1.6, "r²SCAN": -1.61, "PBEsol": -1.5, "LDA": -1.5}, "the_film's_own_edges_eV": {"r²SCAN+rVV10": {"top": {"ionisation_energy": 5.51, "electron_affinity": 1.77}, "bottom": {"ionisation_energy": 7.11, "electron_affinity": 3.38}, "gap": 3.73}, "one-shot HSE06": {"top": {"ionisation_energy": 6.26, "electron_affinity": 1.55}, "bottom": {"ionisation_energy": 7.86, "electron_affinity": 3.15}, "gap": 4.71}}, "r²SCAN+rVV10_sites": [{"what": "Y", "depth_under_the_top_layer_A": 0.96, "coordination": 5.9, "bond_A": 2.237, "bader_charge_e": 2.23}, {"what": "Y", "depth_under_the_top_layer_A": -1.2, "distances_to_those_before_A": [5.99], "coordination": 4.8, "bond_A": 2.209, "bader_charge_e": 2.18}, {"what": "O vacancy", "depth_under_the_top_layer_A": -2.07, "distances_to_those_before_A": [5.24, 2.21]}]}, "in the second layer": {"search": "PET-MAD relaxed 988 starts, of which 0 left the phase, and r²SCAN+rVV10 relaxed 3. Of PET-MAD's starts, 4 came from the forms that like dopants or hosts take. The others ended +0.03 and +0.07 eV from this one.", "r²SCAN+rVV10_change_in_the_bonds_far_from_them_A": 0.04, "that_change_in_each_layer_from_the_top_A": [0.56, 0.45, 0.18, 0.04, 0.02, 0.01], "solution_energy_eV_per_Y": {"r²SCAN+rVV10": 0.006, "r²SCAN": -0.01, "PBEsol": -0.056, "LDA": -0.08, "one-shot HSE06": -0.103, "methods_agree_on_the_sign": "too close to tell"}, "change_from_the_undoped_film_in_the_top's_vacuum_over_the_bottom's_eV": {"r²SCAN+rVV10": -0.51, "r²SCAN": -0.5, "PBEsol": -0.45, "LDA": -0.46}, "the_film's_own_edges_eV": {"r²SCAN+rVV10": {"top": {"ionisation_energy": 6.61, "electron_affinity": 2.97}, "bottom": {"ionisation_energy": 7.12, "electron_affinity": 3.48}, "gap": 3.64}, "one-shot HSE06": {"top": {"ionisation_energy": 7.36, "electron_affinity": 2.53}, "bottom": {"ionisation_energy": 7.87, "electron_affinity": 3.04}, "gap": 4.83}}, "r²SCAN+rVV10_sites": [{"what": "Y", "depth_under_the_top_layer_A": 3.62, "coordination": 6.6, "bond_A": 2.284, "bader_charge_e": 2.24}, {"what": "Y", "depth_under_the_top_layer_A": 1.69, "distances_to_those_before_A": [3.42], "coordination": 5.8, "bond_A": 2.205, "bader_charge_e": 2.2}, {"what": "O vacancy", "depth_under_the_top_layer_A": -0.1, "distances_to_those_before_A": [4.1, 2.6]}]}, "in the middle": {"search": "PET-MAD relaxed 1025 starts, of which 10 left the phase, and r²SCAN+rVV10 relaxed 3. Of PET-MAD's starts, 5 came from the forms that like dopants or hosts take. The others ended +0.23 and +0.32 eV from this one.", "r²SCAN+rVV10_change_in_the_bonds_far_from_them_A": 0.16, "that_change_in_each_layer_from_the_top_A": [0.03, 0.1, 0.23, 0.36, 0.31, 0.35], "solution_energy_eV_per_Y": {"r²SCAN+rVV10": 0.311, "r²SCAN": 0.299, "PBEsol": 0.227, "LDA": 0.168, "one-shot HSE06": 0.234, "methods_agree_on_the_sign": "yes"}, "change_from_the_undoped_film_in_the_top's_vacuum_over_the_bottom's_eV": {"r²SCAN+rVV10": 1.06, "r²SCAN": 1.06, "PBEsol": 0.97, "LDA": 0.98}, "the_film's_own_edges_eV": {"r²SCAN+rVV10": {"top": {"ionisation_energy": 7.11, "electron_affinity": 3.49}, "bottom": {"ionisation_energy": 6.04, "electron_affinity": 2.42}, "gap": 3.62}, "one-shot HSE06": {"top": {"ionisation_energy": 7.86, "electron_affinity": 3.06}, "bottom": {"ionisation_energy": 6.79, "electron_affinity": 2.0}, "gap": 4.79}}, "r²SCAN+rVV10_sites": [{"what": "Y", "depth_under_the_top_layer_A": 9.01, "coordination": 6.5, "bond_A": 2.277, "bader_charge_e": 2.25}, {"what": "Y", "depth_under_the_top_layer_A": 5.98, "distances_to_those_before_A": [4.06], "coordination": 7.2, "bond_A": 2.3, "bader_charge_e": 2.25}, {"what": "O vacancy", "depth_under_the_top_layer_A": 9.33, "distances_to_those_before_A": [2.17, 4.25]}]}}, "r²SCAN+rVV10_structure_with_the_dopants_in_the_top_layer": {"cell_A": [[5.263, 0.0, 0.0], [0.0, 10.068, 0.0], [0.0, 0.0, 30.7]], "fractional_positions": {"O": "0.1620 0.7581 0.7722; 0.7306 0.5108 0.7092; 0.2375 0.5055 0.7062; 0.2054 0.0172 0.7034; 0.6996 0.0233 0.7013; 0.7284 0.7640 0.6953; 0.2245 0.7556 0.6842; 0.5967 0.2916 0.6436; 0.1095 0.1948 0.6391; 0.7686 0.5248 0.6216; 0.2541 0.4825 0.6213; 0.2639 0.9691 0.6188; 0.7360 0.0228 0.6172; 0.8742 0.7884 0.6033; 0.3850 0.7086 0.5992; 0.8782 0.2914 0.5590; 0.3844 0.2095 0.5587; 0.7444 0.5237 0.5385; 0.2655 0.4769 0.5378; 0.2488 0.9773 0.5364; 0.7699 0.0206 0.5355; 0.1340 0.7117 0.5169; 0.6361 0.7881 0.5151; 0.1297 0.2102 0.4766; 0.6313 0.2910 0.4761; 0.7685 0.5242 0.4554; 0.2455 0.4781 0.4546; 0.2687 0.9780 0.4542; 0.7455 0.0226 0.4533; 0.3791 0.7105 0.4328; 0.8806 0.7908 0.4318; 0.3844 0.2071 0.3935; 0.8841 0.2950 0.3931; 0.7404 0.5261 0.3728; 0.2409 0.9760 0.3722; 0.2664 0.4784 0.3716; 0.7672 0.0232 0.3709; 0.1157 0.7092 0.3477; 0.6151 0.7923 0.3473; 0.1986 0.2463 0.3086; 0.6988 0.2548 0.3085; 0.7105 0.5131 0.2897; 0.2104 0.9879 0.2893; 0.2306 0.4989 0.2865; 0.7306 0.0023 0.2860; 0.2872 0.2094 0.2279; 0.7870 0.2926 0.2278", "Y": "0.4369 0.8787 0.7350; 0.9707 0.3797 0.6647", "Zr": "0.0049 0.6462 0.7275; 0.4882 0.5995 0.6639; 0.9578 0.9162 0.6629; 0.4580 0.1112 0.6570; 0.5372 0.3858 0.5803; 0.0425 0.6196 0.5798; 0.0413 0.1171 0.5770; 0.5396 0.8772 0.5766; 0.9716 0.3869 0.4971; 0.4718 0.6128 0.4959; 0.4750 0.1143 0.4958; 0.9760 0.8854 0.4942; 0.5410 0.3789 0.4140; 0.0405 0.1230 0.4136; 0.0393 0.6161 0.4128; 0.5385 0.8839 0.4122; 0.4656 0.6106 0.3306; 0.9664 0.8906 0.3303; 0.9675 0.4115 0.3275; 0.4681 0.0894 0.3271; 0.4752 0.3474 0.2598; 0.9750 0.1544 0.2597"}}, "notes_on_the_results": {"doubts": ["With the host's own atoms put back, the film with the dopants in the second layer relaxes in PET-MAD to 1.17 eV over the undoped film, so its values probably include a lasting rearrangement of the host.", "With the dopants in the second layer, the O vacancy has ended at or partly at the top face, so the values there include its own segregation.", "With the dopants in the middle, the bonds of a face's layer change by 0.35 Å, though the film passes our mark, so the values that count from it include that rearrangement."]}, "run_times": ["a crystal's r²SCAN+rVV10 relaxation in VASP, with steps from PET-MAD, 2 runs (12 to 24 atoms): 274 to 554 s each on 16 vCPUs (AMD EPYC).", "a search of the faces with the learned potential PET-MAD, 6 runs (72 atoms): 166 to 593 s each on 16 vCPUs (AMD EPYC, Intel Xeon).", "a film's r²SCAN+rVV10 relaxation in VASP, with steps from PET-MAD, 16 runs (71 to 72 atoms): 500 to 3,285 s each on 16 vCPUs (AMD EPYC, Intel Xeon).", "relaxations with the learned potential PET-MAD, 4 runs (72 atoms): 52 to 106 s each on 8 vCPUs (AMD EPYC, Intel Xeon).", "a search of the dopants' sites with the learned potential PET-MAD, 12 runs (71 atoms): 193 to 1,085 s each on 32 vCPUs (AMD EPYC, Intel Xeon).", "a search of the dopants' sites with the learned potential PET-MAD, 3 runs (71 atoms): 51 to 97 s each on 8 vCPUs (Intel Xeon).", "a film's single points in VASP, in r²SCAN+rVV10, r²SCAN, PBEsol and the LDA, with Bader's charges by critic2, 4 runs (71 to 72 atoms): 1,573 to 3,642 s each on 16 vCPUs (AMD EPYC, Intel Xeon).", "a film's one-shot HSE06 single point in VASP, after one in r²SCAN+rVV10, 4 runs (71 to 72 atoms): 1,205 to 2,406 s each on 32 vCPUs (AMD EPYC, Intel Xeon).", "a crystal's single points in VASP, in r²SCAN+rVV10, r²SCAN, PBEsol and the LDA, with Bader's charges by critic2 (24 atoms): 323 s on 8 vCPUs (Intel Xeon).", "a crystal's one-shot HSE06 single point in VASP, after one in r²SCAN+rVV10, 2 runs (24 to 40 atoms): 269 to 751 s each on 16 vCPUs (AMD EPYC).", "a crystal's r²SCAN+rVV10 relaxation in VASP, with steps from PET-MAD (40 atoms): 1,171 s on 32 vCPUs (AMD EPYC).", "a crystal's single points in VASP, in r²SCAN+rVV10, r²SCAN, PBEsol and the LDA, with Bader's charges by critic2 (40 atoms): 1,337 s on 32 vCPUs (AMD EPYC).", "a crystal's single points in VASP, in r²SCAN+rVV10, r²SCAN, PBEsol and the LDA, with Bader's charges by critic2 (12 atoms): 179 s on 16 vCPUs (AMD EPYC).", "a crystal's one-shot HSE06 single point in VASP, after one in r²SCAN+rVV10 (12 atoms): 197 s on 8 vCPUs (AMD EPYC)."]}